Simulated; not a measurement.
{"formula": "Mg4Ta2O9", "space_group": "P-3c1", "property": "relaxed structure and ground state", "method": {"name": "PBE", "program": "dft", "in_general": "The crystal is relaxed with density functional theory in a plane-wave PAW code, using PBE, a GGA functional, with spin. DFT starts from a learned potential's guess (PET-MAD or PET-OMat) where that lies near the starting structure, and from the starting structure too where the guess goes far. A few collinear magnetic orders are tried wherever a moment survives, and the relaxation keeps the starting symmetry unless such an order lowers it. All this is at 0 K, for perfectly ordered crystals, without zero-point energy, spin–orbit coupling, a Hubbard U or long-range dispersion forces."}, "structure": {"cell": {"a": 5.207, "c": 14.174}, "sites": [["Mg", "4d", "1/3", "2/3", 0.0166], ["Mg", "4d", "1/3", "2/3", 0.3087], ["Ta", "4c", 0, 0, 0.1428], ["O", "6f", 0.2879, 0, 0.25], ["O", "12g", 0.0287, 0.3453, 0.9152]], "relaxed_in": "PBE", "starting_structure": "a measured one from the Crystallography Open Database", "before_relaxation": {"space_group": "P-3c1", "cell": {"a": 5.165, "c": 14.046}, "sites": [["Mg", "4d", "1/3", "2/3", 0.0164], ["Mg", "4d", "1/3", "2/3", 0.3085], ["Ta", "4c", 0, 0, 0.1426], ["O", "6f", 0.29, 0, 0.25], ["O", "12g", 0.033, 0.351, 0.914]]}}, "values": {"volume_Å3_per_atom": 11.1, "density_g_per_cm3": 6.02, "formation_energy_eV_per_atom": -2.82, "band_gap_eV": 4.28, "least_direct_gap_eV": 4.29, "magnetic_order": "none"}, "measured": ["Measured at an unlisted temperature: a = 5.165 Å and c = 14.046 Å (Halle and Müller-Buschbaum, Zeitschrift für anorganische und allgemeine Chemie, 1988; COD 2002422). The relaxed volume is 2.6% larger. In the measured cell, the relaxed fractional coordinates put every atom within 0.04 Å of its measured place."], "notes_on_the_results": {"notes": ["Relaxed Mg₄Ta₂O₉: space group P-3c1, 30 atoms in the primitive cell, 11.10 Å³ per atom, 6.02 g/cm³", "Neighbours: Mg1 has 6 O (3 at 2.09 and 3 at 2.17 Å) [MgO₆ octahedron, angles 81 to 100°]. Mg2 has 6 O (3 at 2.04 and 3 at 2.22 Å) [MgO₆ octahedron, angles 79 to 105°]. Ta has 6 O (3 at 1.91 and 3 at 2.13 Å) [TaO₆ octahedron, uneven bonds, angles 75 to 103°]. O1 has 2 Mg at 2.04 Å and 2 Ta at 2.13 Å. O2 has 1 Ta at 1.91 Å and 3 Mg (1 at 2.09, 1 at 2.17 and 1 at 2.22 Å). The shortest Mg–Mg distance is 2.95 Å, Ta–Ta 3.04 Å and Mg–Ta 3.08 Å.", "Formation energy: −2.820 eV per atom, from hcp Mg (space group P6_3/mmc), bcc Ta (space group Im-3m) and O₂ molecules.", "Magnetism: no moments survive from a start with parallel spins.", "Band gap (PBE): 4.28 eV, indirect, from K to Γ. The least direct gap is 4.29 eV, at Γ."]}, "run_times": {"this_calculation": ["PBE single point, 2 runs (30 atoms): 9 s (36 k-points, spin-polarised) and 9 s (144 k-points) on 4 vCPUs (AMD EPYC).", "PBE relaxation (30 atoms, 36 k-points, 7 steps): 29 s on 4 vCPUs (AMD EPYC).", "PBE single point with band energies (30 atoms, 36 k-points, bands at 49 k-points): 6 s on 16 vCPUs (AMD EPYC).", "PBE single point with band energies (30 atoms, 36 k-points, bands at 16 k-points): 10 s on 4 vCPUs (AMD EPYC).", "Together these used 5.4 vCPU-minutes."]}}